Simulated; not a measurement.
{"formula": "Si5O(PO4)6", "space_group": "R-3", "property": "point defect", "of": {"defect": "S on O's site", "site": ["O", "18f", 0.0206, 0.8188, 0.4101]}, "method": {"name": "r²SCAN supercell at one k-point, searched from several starting structures in PBEsol, corrected for its size, and set against HSE06's band edges", "program": "VASP 6.6.1, with our DFT code for the band edges and the permittivity, and pydefect 0.10.1 for the correction"}, "notes": ["The remaining notes are on the crystal's structure and ground state.", "The gap in r²SCAN is typically 20 to 30% too narrow, by our tests."], "caution": "Some of these results are doubtful; see the notes after them.", "structure": {"cell": {"a": 7.868, "c": 24.196}, "sites": [["Si", "3a", 0, 0, 0], ["Si", "6c", 0, 0, 0.1799], ["Si", "6c", 0, 0, 0.4342], ["P", "18f", 0.0191, 0.2856, 0.9075], ["O", "3b", 0, 0, 0.5], ["O", "18f", 0.0206, 0.8188, 0.4101], ["O", "18f", 0.0647, 0.2092, 0.9593], ["O", "18f", 0.0804, 0.8742, 0.7783], ["O", "18f", 0.0828, 0.87, 0.1374]], "relaxed_in": "r²SCAN", "starting_structure": "a calculated one from the Materials Project"}, "values": {"host_band_gap_eV": 7.84, "stable_charges": [1, 0], "further_charges_may_be_stable": true, "transition_levels": [{"charges": "+1/0", "above_valence_band_eV": 0.97, "below_conduction_band_eV": 6.87}], "formation_energy_with_fermi_level_at_valence_band_top_eV": {"+1": -0.06, "0": 0.92}, "formation_energy_with_fermi_level_in_mid_gap_eV": 0.92, "growth_for_these_energies": {"favours_the_defect": "most", "chemical_potentials_from_elements_at_0_K_eV": {"S": -0.03, "O": -2.94}, "in_equilibrium_with": ["solid SiO₂ from the Materials Project", "solid P₄S₁₀ from the Materials Project"]}, "unpaired_electrons": {"+1": 1, "0": 0}}, "ground_state": {"method": "r²SCAN", "program": "our DFT code", "energy_above_hull_meV_per_atom": 0, "magnetic_order": "none"}, "notes_on_the_results": {"notes": ["Charges from +2 to −2 were calculated, in a supercell of 108 atoms whose images lie 9.3 Å apart. There, at one mean-value k-point, away from Γ, VASP relaxed 19 defect structures with PBEsol, and then, with r²SCAN, the best at each charge that the defect held. A relaxation stops, often at its first step in the second functional, once it is predicted to gain under 4 meV more in the first or 8 meV in the second, and that gain is counted. One that runs out of steps may have up to 50 meV left. The size correction (after Kumagai and Oba) uses a static permittivity of 5.0 to 5.4 by axis. Of three sites it is on the one that is lowest at a charge of 0, by 0.59 and 0.65 eV in PBEsol. Its other charges were started only there, and on another site its levels may differ. Of the five sites that O has, only three were calculated.", "Aligned by the mean electrostatic potential, HSE06's valence-band top lies 0.90 eV below r²SCAN's, and its conduction-band bottom 0.26 eV above r²SCAN's, whose gap is 6.69 eV with the supercell's settings. Unless it is said below, a deep level stays put while those edges move, so its depth changes by that edge's shift.", "At a charge of 0, it has 1 P at 2.07 Å and 1 Si at 2.08 Å, where O had 1 P at 1.57 Å and 1 Si at 1.62 Å, and lies 0.8 Å off the site. At a charge of +1, with one unpaired electron and 72% of the atoms' spin on one S, it has 1 P at 2.13 Å and 1 Si at 2.18 Å, where O had 1 P at 1.57 Å and 1 Si at 1.62 Å, and lies 0.7 Å off the site. At a charge of −2, it has 1 Si at 2.02 Å, where O had 1 P at 1.57 Å and 1 Si at 1.62 Å (of which 1 P is now 2.78 Å away), and lies 1.7 Å off the site.", "The following capture's numbers are only for information, and aren't settled, since the energy of one of its two charges isn't. At a charge of −2 the defect can capture a hole from the valence-band top, which frees 6.08 eV. The atoms then move, by 4.1 amu^½ Å in mass-weighted distance, and give 1.49 eV to phonons, so the emission peaks at 4.59 eV. Of that relaxation, 0.36 eV is the correction for the cell's size, mostly for the ions' polarisation beyond it. The motion and its forces are only those within the cell. By the forces that set off that motion, the phonons' mean energy is 72 meV, and so the Huang–Rhys factor is 21. That makes the band 0.77 eV wide at half its height in the cold, and 0.82 eV at 300 K. The two states' parabolas cross 3.5 eV up, which is the classical barrier to capture without light. Any error in HSE06's gap passes into these energies. This capture is at the level (−1/−2), 6.08 eV above the valence-band top and 1.77 eV below the conduction-band bottom. That isn't among the levels above, since the state at a charge of −1 misses being stable by 0.25 eV where it comes nearest. In that state, with one unpaired electron and 77% of the atoms' spin on one S and one P, it has 1 Si at 2.04 Å and 1 P at 2.45 Å, where O had 1 P at 1.57 Å and 1 Si at 1.62 Å, and lies 1.3 Å off the site.", "At a charge of −2, but for the move of the conduction-band bottom to HSE06's, electrons are bound hardly more deeply than in the perfect crystal, if at all, and may lie on the host. So that charge isn't counted. Whether a charge more negative than 0 is stable isn't known, since that turns on an energy that this method can't give.", "These numbers aren't settled, and are only for information. With the Fermi level at the valence-band top, the formation energy came out at 7.50 eV at a charge of −1 and 13.58 eV at −2. Counted from the valence-band top, the runs put the level (0/−2) at 6.33 eV.", "With the Fermi level at the valence-band top, the formation energy is 1.76 eV at a charge of +2. By these runs that charge is never stable, and in a larger cell the defect may not keep it.", "O₂ is taken as no richer than at 1000 K and 1 bar, and all else is at 0 K. With the Fermi level less than 0.06 eV above the valence-band top its energy is below zero, so it would form until it had pushed the Fermi level back. The supercell's shape and volume were held, and the strain around this S reaches its images, so the formation energies may be too high or too low.", "By this method, the last hole at a charge of +1 is bound hardly more deeply, if at all, than one that traps itself in the perfect crystal, which gains 0.84 eV with its self-interaction avoided. So it may belong or pass to the host, and that charge may not be stable. An electron that might trap itself beside it wasn't sought. Only the nearest neighbours are listed, so longer bonds may be left out. HSE06 often makes so wide a gap too narrow, by a few tenths of an eV or, in the widest, by over 2 eV, so levels may lie further from one edge or both than is given, and one just inside the true gap may be missed. The edges' error also passes into the formation energies of charged states, and of those with a shallow or localised carrier."], "on_the_method": {"known_error": "This sort of defect wasn't checked systematically, but donors' levels deeper than 0.1 eV were 0.4 eV from measured ones on average, and anion vacancies' 0.6 eV; formation energies were 0.5 eV off for Schottky and Frenkel pairs, nearly all in halides, and a like calculation of neutral oxygen vacancies was 0.8 eV off."}}, "run_times": {"this_property": ["Our DFT code, r²SCAN single point (36 atoms, 25 k-points): 10 s on 4 vCPUs (AMD EPYC).", "Our DFT code, HSE06 single point with band energies (36 atoms, 16 k-points, bands at 1 k-point): 66 s on 16 vCPUs (AMD EPYC).", "Our DFT code, r²SCAN single point with band energies (36 atoms, 4×4×4 k-mesh, bands at 4 k-points): 8 s on 16 vCPUs (AMD EPYC).", "Our DFT code, r²SCAN DFPT Γ-point phonons, permittivity and Born charges with their ground state (36 atoms, 25 k-points, further k-points of its own for the field's response): 82 s on 16 vCPUs (AMD EPYC).", "pydefect, finite-size charge corrections, 19 runs: 2 to 3 s each on 4 vCPUs (AMD EPYC), summing to 49 s.", "Its runs, timed or not, include those on the perfect crystal, and any on an element, but not those behind its hull of competing phases."]}}